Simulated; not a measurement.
{"series": "The ions of RuF₄₋ₙClₙ, in the gas", "what_changes": "the number of F ligands that Cl replaces, n", "about": "These values are gathered from the members' own records, and the series may have further members that aren't given here. A pair of members is compared in the methods that have both. The methods disagree on it if two put it in opposite orders, each by more than any stated margin, and it's otherwise too close to tell if one is within that margin. Signs are counted likewise. A percentage is null where the mean size is within the margin. Agreement between methods doesn't show that they're right.", "quantities": [{"quantity": "the vertical ionisation energy, in eV", "methods_and_checks": ["Single points in PySCF, in a triple-zeta basis with diffuse functions (quadruple zeta for CCSD(T)), on ωB97X-D3(BJ) structures, with a shared spin–orbit shift and, unless the value is vertical, zero-point energy. A member may never have been made. The check that follows covers only the members that are marked as within it. On 24 measured vertical ionisation energies of transition metals' compounds (d⁰ and d¹⁰ halides and oxides, metallocenes and two carbonyls), ωB97M-V is off by a mean of 0.22 eV (2.3%), which passes the limit of 5% that was set beforehand, as do its trends."], "members": [{"member": "RuF4", "note": "CCSD(T) is unsure, since its triples move it by 1.17 eV for this value.", "ωB97M-V": 12.79, "PBE0-D3(BJ)": 12.56, "r²SCAN-D4": 11.94, "B2GP-PLYP-D3(BJ)": 12.2, "CCSD(T)": 12.56}, {"member": "RuF3Cl", "note": "In ωB97M-V, RuF3Cl⁺ at the neutral's structure is a mixture of spins (⟨S²⟩ is 4.21, against 3.75 for a pure quartet), and no energy is corrected for that. In r²SCAN-D4 and CCSD(T), RuF3Cl⁺ at the neutral's structure slid away from the electronic state that it started in. Its own record has more doubts.", "ωB97M-V": 11.97, "PBE0-D3(BJ)": 11.79, "r²SCAN-D4": 11.32, "B2GP-PLYP-D3(BJ)": 12.08, "CCSD(T)": 12.02}, {"member": "RuF2Cl2", "note": "The methods disagree on the spin of RuF2Cl2: the quintet is lower in PBE0-D3(BJ), r²SCAN-D4 and B2GP-PLYP-D3(BJ), by up to 0.23 eV. The relaxed RuF2Cl2 is taken as the triplet in every method. The singlet of RuF2Cl2 lies too close to its triplet to be sure of its spin.", "ωB97M-V": 10.63, "PBE0-D3(BJ)": 10.31, "r²SCAN-D4": 9.88, "B2GP-PLYP-D3(BJ)": 10.3, "CCSD(T)": 10.34}, {"member": "RuFCl3", "note": "The methods disagree on the spin of RuFCl3: the quintet is lower in PBE0-D3(BJ) and r²SCAN-D4, by up to 0.18 eV. The relaxed RuFCl3 is taken as the singlet in every method.", "ωB97M-V": 10.19, "PBE0-D3(BJ)": 9.85, "r²SCAN-D4": 9.45, "B2GP-PLYP-D3(BJ)": 9.64, "CCSD(T)": 9.89}, {"member": "RuCl4", "note": "The methods disagree on the spin of RuCl4: the quintet is lower in r²SCAN-D4, by up to 0.03 eV. The relaxed RuCl4 is taken as the singlet in every method.", "ωB97M-V": 9.9, "PBE0-D3(BJ)": 9.56, "r²SCAN-D4": 9.2, "B2GP-PLYP-D3(BJ)": 9.33, "CCSD(T)": 9.6}], "agreement": {"margin": 0.05, "all methods": {"on_each_member's_sign": {"agree": 5, "disagree": 0}, "on_each_pair's_order": {"agree": 10, "disagree": 0}}, "PBE0-D3(BJ) against ωB97M-V": {"on_each_member's_sign": {"agree": 5, "disagree": 0}, "on_each_pair's_order": {"agree": 10, "disagree": 0}, "mean_difference": -0.282, "mean_absolute_difference_as_percent_of_the_mean_size": 2.5, "mean_absolute_difference_in_changes_between_members_as_percent_of_their_mean_size": 5.7}, "r²SCAN-D4 against ωB97M-V": {"on_each_member's_sign": {"agree": 5, "disagree": 0}, "on_each_pair's_order": {"agree": 10, "disagree": 0}, "mean_difference": -0.738, "mean_absolute_difference_as_percent_of_the_mean_size": 6.7, "mean_absolute_difference_in_changes_between_members_as_percent_of_their_mean_size": 6.0}, "B2GP-PLYP-D3(BJ) against ωB97M-V": {"on_each_member's_sign": {"agree": 5, "disagree": 0}, "on_each_pair's_order": {"agree": 10, "disagree": 0}, "mean_difference": -0.386, "mean_absolute_difference_as_percent_of_the_mean_size": 3.9, "mean_absolute_difference_in_changes_between_members_as_percent_of_their_mean_size": 21.7}, "CCSD(T) against ωB97M-V": {"on_each_member's_sign": {"agree": 5, "disagree": 0}, "on_each_pair's_order": {"agree": 10, "disagree": 0}, "mean_difference": -0.214, "mean_absolute_difference_as_percent_of_the_mean_size": 2.1, "mean_absolute_difference_in_changes_between_members_as_percent_of_their_mean_size": 10.2}}}, {"quantity": "the adiabatic ionisation energy, in eV", "methods_and_checks": ["Single points in PySCF, in a triple-zeta basis with diffuse functions (quadruple zeta for CCSD(T)), on ωB97X-D3(BJ) structures, with a shared spin–orbit shift and, unless the value is vertical, zero-point energy. A member may never have been made. Each ion has the lowest form that any start reached. Other isomers weren't searched for, and may lie lower. The check that follows covers only the members that are marked as within it. On 23 measured adiabatic ionisation energies of transition metals' compounds (small oxides, carbonyls, Cp compounds and three monofluorides), ωB97M-V is off by a mean of 0.22 eV (2.9%), which passes the limit of 5% that was set beforehand, as do its trends."], "members": [{"member": "RuF4", "note": "The methods disagree on the spin of RuF4⁺: the quartet is lower in r²SCAN-D4, by up to 0.04 eV. The relaxed RuF4⁺ is taken as the doublet in every method.", "ωB97M-V": 11.58, "PBE0-D3(BJ)": 11.61, "r²SCAN-D4": 11.4, "B2GP-PLYP-D3(BJ)": 11.53, "CCSD(T)": 11.76}, {"member": "RuF3Cl", "note": "The methods disagree on the spin of RuF3Cl⁺: the quartet is lower in r²SCAN-D4, by up to 0.03 eV. The relaxed RuF3Cl⁺ is taken as the doublet in every method. The singlet of RuF3Cl lies too close to its quintet to be sure of its spin.", "ωB97M-V": 10.82, "PBE0-D3(BJ)": 10.83, "r²SCAN-D4": 10.64, "B2GP-PLYP-D3(BJ)": 10.65, "CCSD(T)": 10.91}, {"member": "RuF2Cl2", "note": "The methods disagree on the spin of RuF2Cl2: the quintet is lower in PBE0-D3(BJ), r²SCAN-D4 and B2GP-PLYP-D3(BJ), by up to 0.23 eV. The relaxed RuF2Cl2 is taken as the triplet in every method. The singlet of RuF2Cl2 lies too close to its triplet to be sure of its spin.", "ωB97M-V": 10.32, "PBE0-D3(BJ)": 10.13, "r²SCAN-D4": 9.85, "B2GP-PLYP-D3(BJ)": 9.94, "CCSD(T)": 10.19}, {"member": "RuFCl3", "note": "The methods disagree on the spin of RuFCl3: the quintet is lower in PBE0-D3(BJ) and r²SCAN-D4, by up to 0.18 eV. The relaxed RuFCl3 is taken as the singlet in every method.", "ωB97M-V": 10.09, "PBE0-D3(BJ)": 9.76, "r²SCAN-D4": 9.44, "B2GP-PLYP-D3(BJ)": 9.62, "CCSD(T)": 9.87}, {"member": "RuCl4", "note": "The methods disagree on the spin of RuCl4: the quintet is lower in r²SCAN-D4, by up to 0.03 eV. The relaxed RuCl4 is taken as the singlet in every method.", "ωB97M-V": 9.84, "PBE0-D3(BJ)": 9.5, "r²SCAN-D4": 9.21, "B2GP-PLYP-D3(BJ)": 9.34, "CCSD(T)": 9.61}], "agreement": {"margin": 0.05, "all methods": {"on_each_member's_sign": {"agree": 5, "disagree": 0}, "on_each_pair's_order": {"agree": 10, "disagree": 0}}, "PBE0-D3(BJ) against ωB97M-V": {"on_each_member's_sign": {"agree": 5, "disagree": 0}, "on_each_pair's_order": {"agree": 10, "disagree": 0}, "mean_difference": -0.164, "mean_absolute_difference_as_percent_of_the_mean_size": 1.7, "mean_absolute_difference_in_changes_between_members_as_percent_of_their_mean_size": 25.7}, "r²SCAN-D4 against ωB97M-V": {"on_each_member's_sign": {"agree": 5, "disagree": 0}, "on_each_pair's_order": {"agree": 10, "disagree": 0}, "mean_difference": -0.422, "mean_absolute_difference_as_percent_of_the_mean_size": 4.0, "mean_absolute_difference_in_changes_between_members_as_percent_of_their_mean_size": 33.0}, "B2GP-PLYP-D3(BJ) against ωB97M-V": {"on_each_member's_sign": {"agree": 5, "disagree": 0}, "on_each_pair's_order": {"agree": 10, "disagree": 0}, "mean_difference": -0.314, "mean_absolute_difference_as_percent_of_the_mean_size": 3.0, "mean_absolute_difference_in_changes_between_members_as_percent_of_their_mean_size": 28.5}, "CCSD(T) against ωB97M-V": {"on_each_member's_sign": {"agree": 5, "disagree": 0}, "on_each_pair's_order": {"agree": 10, "disagree": 0}, "mean_difference": -0.062, "mean_absolute_difference_as_percent_of_the_mean_size": 1.6, "mean_absolute_difference_in_changes_between_members_as_percent_of_their_mean_size": 26.8}}}, {"quantity": "the adiabatic electron affinity, in eV", "methods_and_checks": ["Single points in PySCF, in a triple-zeta basis with diffuse functions (quadruple zeta for CCSD(T)), on ωB97X-D3(BJ) structures, with a shared spin–orbit shift and, unless the value is vertical, zero-point energy. A member may never have been made. Each ion has the lowest form that any start reached. Other isomers weren't searched for, and may lie lower. The check that follows covers only the members that are marked as within it. On 36 measured adiabatic electron affinities of transition metals' compounds (mostly oxides and carbonyls, with only two halides), ωB97M-V is off by a mean of 0.20 eV (9.8%), which passes the limit of 12% that was set beforehand, as do its trends."], "members": [{"member": "RuF4", "ωB97M-V": 4.58, "PBE0-D3(BJ)": 4.25, "r²SCAN-D4": 4.03, "B2GP-PLYP-D3(BJ)": 4.43, "CCSD(T)": 4.5}, {"member": "RuF3Cl", "note": "The singlet of RuF3Cl lies too close to its quintet to be sure of its spin.", "ωB97M-V": 4.67, "PBE0-D3(BJ)": 4.34, "r²SCAN-D4": 4.11, "B2GP-PLYP-D3(BJ)": 4.48, "CCSD(T)": 4.58}, {"member": "RuF2Cl2", "note": "The methods disagree on the spin of RuF2Cl2: the quintet is lower in PBE0-D3(BJ), r²SCAN-D4 and B2GP-PLYP-D3(BJ), by up to 0.23 eV. The relaxed RuF2Cl2 is taken as the triplet in every method. The singlet of RuF2Cl2 lies too close to its triplet to be sure of its spin.", "ωB97M-V": 4.65, "PBE0-D3(BJ)": 4.45, "r²SCAN-D4": 4.33, "B2GP-PLYP-D3(BJ)": 4.5, "CCSD(T)": 4.67}, {"member": "RuFCl3", "note": "The methods disagree on the spin of RuFCl3: the quintet is lower in PBE0-D3(BJ) and r²SCAN-D4, by up to 0.18 eV. The relaxed RuFCl3 is taken as the singlet in every method.", "ωB97M-V": 4.41, "PBE0-D3(BJ)": 4.31, "r²SCAN-D4": 4.23, "B2GP-PLYP-D3(BJ)": 4.21, "CCSD(T)": 4.46}, {"member": "RuCl4", "note": "The methods disagree on the spin of RuCl4: the quintet is lower in r²SCAN-D4, by up to 0.03 eV. The relaxed RuCl4 is taken as the singlet in every method.", "ωB97M-V": 4.25, "PBE0-D3(BJ)": 4.12, "r²SCAN-D4": 4.01, "B2GP-PLYP-D3(BJ)": 3.94, "CCSD(T)": 4.25}], "agreement": {"margin": 0.05, "all methods": {"on_each_member's_sign": {"agree": 5, "disagree": 0}, "on_each_pair's_order": {"agree": 5, "disagree": 2, "too_close_to_tell": 3}}, "PBE0-D3(BJ) against ωB97M-V": {"on_each_member's_sign": {"agree": 5, "disagree": 0}, "on_each_pair's_order": {"agree": 7, "disagree": 1, "too_close_to_tell": 2}, "mean_difference": -0.218, "mean_absolute_difference_as_percent_of_the_mean_size": 4.8, "mean_absolute_difference_in_changes_between_members_as_percent_of_their_mean_size": 61.1}, "r²SCAN-D4 against ωB97M-V": {"on_each_member's_sign": {"agree": 5, "disagree": 0}, "on_each_pair's_order": {"agree": 6, "disagree": 2, "too_close_to_tell": 2}, "mean_difference": -0.37, "mean_absolute_difference_as_percent_of_the_mean_size": 8.2, "mean_absolute_difference_in_changes_between_members_as_percent_of_their_mean_size": 99.1}, "B2GP-PLYP-D3(BJ) against ωB97M-V": {"on_each_member's_sign": {"agree": 5, "disagree": 0}, "on_each_pair's_order": {"agree": 8, "disagree": 0, "too_close_to_tell": 2}, "mean_difference": -0.2, "mean_absolute_difference_as_percent_of_the_mean_size": 4.4, "mean_absolute_difference_in_changes_between_members_as_percent_of_their_mean_size": 34.3}, "CCSD(T) against ωB97M-V": {"on_each_member's_sign": {"agree": 5, "disagree": 0}, "on_each_pair's_order": {"agree": 8, "disagree": 0, "too_close_to_tell": 2}, "mean_difference": -0.02, "mean_absolute_difference_as_percent_of_the_mean_size": 1.1, "mean_absolute_difference_in_changes_between_members_as_percent_of_their_mean_size": 35.2}}}, {"quantity": "the peak of the total cross section for ionisation by electrons, in Å²", "methods_and_checks": ["The binary-encounter-Bethe (BEB) model, on PySCF's Hartree–Fock orbitals with its threshold moved to DFT's ionisation energy, or on G₀W₀'s levels from ωB97X-D3(BJ). Both have core potentials beyond Ne. On 1 measured peak cross section of a transition metal's compound, BEB on Hartree–Fock's levels is off by 0.30 Å² (2.0%), but that is too few to judge."], "members": [{"member": "RuF4", "BEB on Hartree–Fock's levels": 7.64, "BEB on G₀W₀'s levels": 9.33}, {"member": "RuF3Cl", "note": "The singlet of RuF3Cl lies too close to its quintet to be sure of its spin.", "BEB on Hartree–Fock's levels": 8.96, "BEB on G₀W₀'s levels": 11.2}, {"member": "RuF2Cl2", "note": "The methods disagree on the spin of RuF2Cl2: the quintet is lower in PBE0-D3(BJ), r²SCAN-D4 and B2GP-PLYP-D3(BJ), by up to 0.23 eV. The relaxed RuF2Cl2 is taken as the triplet in every method. The singlet of RuF2Cl2 lies too close to its triplet to be sure of its spin.", "BEB on Hartree–Fock's levels": 11.2, "BEB on G₀W₀'s levels": 13.7}, {"member": "RuFCl3", "note": "The methods disagree on the spin of RuFCl3: the quintet is lower in PBE0-D3(BJ) and r²SCAN-D4, by up to 0.18 eV. The relaxed RuFCl3 is taken as the singlet in every method.", "BEB on Hartree–Fock's levels": 13.8, "BEB on G₀W₀'s levels": 16.0}, {"member": "RuCl4", "note": "The methods disagree on the spin of RuCl4: the quintet is lower in r²SCAN-D4, by up to 0.03 eV. The relaxed RuCl4 is taken as the singlet in every method.", "BEB on Hartree–Fock's levels": 16.1, "BEB on G₀W₀'s levels": 18.7}], "agreement": {"BEB on G₀W₀'s levels against BEB on Hartree–Fock's levels": {"on_each_member's_sign": {"agree": 5, "disagree": 0}, "on_each_pair's_order": {"agree": 10, "disagree": 0}, "mean_difference": 2.25, "mean_absolute_difference_as_percent_of_the_mean_size": 19.5, "mean_absolute_difference_in_changes_between_members_as_percent_of_their_mean_size": 9.7}}}, {"quantity": "the mean static electronic polarisability, in Å³", "methods_and_checks": ["ωB97M-V without its VV10 term, in PySCF, with all electrons in x2c-TZVPPall and diffuse functions. The polarisability is the electronic part alone, from the dipole in small static fields. The check that follows covers only the members that are marked as within it. On 16 measured polarisabilities (of hydrides, halides, three metallocenes and OsO4), ωB97M-V is off by a mean of 0.31 Å³ (3.6%), which passes the limit of 6% that was set beforehand, as do its trends."], "members": [{"member": "RuF4", "ωB97M-V": 6.09}, {"member": "RuF3Cl", "note": "The singlet of RuF3Cl lies too close to its quintet to be sure of its spin.", "ωB97M-V": 8.5}, {"member": "RuF2Cl2", "note": "The methods disagree on the spin of RuF2Cl2: the quintet is lower in PBE0-D3(BJ), r²SCAN-D4 and B2GP-PLYP-D3(BJ), by up to 0.23 eV. The relaxed RuF2Cl2 is taken as the triplet in every method. The singlet of RuF2Cl2 lies too close to its triplet to be sure of its spin.", "ωB97M-V": 10.3}, {"member": "RuFCl3", "note": "The methods disagree on the spin of RuFCl3: the quintet is lower in PBE0-D3(BJ) and r²SCAN-D4, by up to 0.18 eV. The relaxed RuFCl3 is taken as the singlet in every method.", "ωB97M-V": 12.9}, {"member": "RuCl4", "note": "The methods disagree on the spin of RuCl4: the quintet is lower in r²SCAN-D4, by up to 0.03 eV. The relaxed RuCl4 is taken as the singlet in every method.", "ωB97M-V": 15.6}]}]}